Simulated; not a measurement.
{"formula": "Ra2YWO6", "space_group": "R-3m", "property": "magnetic ground state among collinear orders", "method": {"name": "r²SCAN+U (U = 3 eV on W)", "program": "dft", "known_error": "On oxides and halides with a U in our tests, it told rightly whether a magnet has a net moment or is an antiferromagnet in 158 of 184, missed measured ordered moments by 0.3 μB on average, and gave an order to 10 of 11 that really have none."}, "notes": ["The moments are spins alone, and a site's is that within a sphere whose radius is about 0.4 of its atom's shortest bond. That holds only a third to three quarters of a 4d or 5d ion's spin.", "The values with spin–orbit coupling rest on a further run, with no atom moved and the spins started along c. All the others leave it out.", "Nearly all the compounds of Ra from which the hull is built are copies of like elements' compounds, so a missing competing phase is likelier than usual.", "The gap in r²SCAN+U may be too narrow, but a U on Mo or W can also open a gap in a crystal that is really a metal.", "The magnetic orders were compared without spin–orbit coupling, which is strong on W, and can change which is lowest.", "A U can give moments to a compound with one d electron that really has none, as it does the metal SrVO₃, and VO₂, whose ions really pair.", "With a U, an order of the d orbitals can distort a crystal far more than it really does."], "caution": "Some of these results are doubtful; see the notes after them.", "values": {"magnetic_order": "antiferromagnetic", "kind_of_order_is_decided_in_this_method": true, "net_moment_μB_per_formula_unit": 0.0, "site_moments_μB": {"W": [0.45, -0.45]}, "with_spin_orbit": {"sizes_of_spin_moments_μB": {"W": 0.42}}, "without_it_on_the_same_k_points": {"sizes_of_spin_moments_μB": {"W": 0.45}}, "list_of_orders": [{"order": "the ground state's order (spins opposed in 1/3 of the W–W pairs at 5.98 Å)", "energy_meV_per_magnetic_atom": -1.3}, {"order": "parallel spins", "energy_meV_per_magnetic_atom": 0}, {"order": "spins opposed in all of the W–W pairs at 5.98 Å", "energy_meV_per_magnetic_atom": 1.2}, {"order": "spins opposed in 2/3 of the W–W pairs at 5.98 Å", "energy_meV_per_magnetic_atom": 2.9}]}, "structure": {"cell": {"a": 6.048, "c": 14.553}, "sites": [["Ra", "6c", 0, 0, 0.2514], ["Y", "3a", 0, 0, 0], ["W", "3b", 0, 0, 0.5], ["O", "18h", 0.1574, 0.8426, 0.5768]], "relaxed_in": "r²SCAN+U (U = 3 eV on W)", "starting_structure": "a guess, made by putting other elements into another crystal's structure, with its cell estimated from like compounds, by learned potentials and a fit to DFT's volumes"}, "ground_state": {"method": "r²SCAN+U", "program": "dft", "energy_above_hull_meV_per_atom": 0}, "notes_on_the_results": {"notes": ["By their coarse meshes of k-points, the list's energies can be several meV off.", "The crystal's relaxation began in space group Fm-3m with 10 atoms in the primitive cell, and didn't keep that symmetry.", "The lowest calculated mixture of competing phases rests on the fitted energy of W, with which that metal's compounds are usually off by 0.1 eV for each of its atoms, and seldom by over 0.3. Alloys and other metal-rich compounds of W are left out in r²SCAN+U, and one of them might lower the mixture.", "Spins are opposed in 1/3 of the W–W pairs at 5.98 Å and in 2/3 at 6.05 Å. The spins form alternating (−1 1 1) layers, 4.9 Å apart. In the usual cubic axes of the undistorted crystal, they are (111) layers.", "This is the lowest state found from five collinear starts. The list's distances and energies, per W, are from rougher runs with fewer k-points, on the structure relaxed from parallel spins. With the two compared states relaxed and with the full k-points, this state lies 1.2 meV per W below parallel spins. The list leaves out the state without moments, which lies at +519.", "The electrons with a U may settle in several states, and this is the lowest that a search found in this cell. The orbitals with a U have less symmetry than the starting structure, and the atoms were free to follow. A run that starts from free atoms' orbitals, with high parallel spins, ends instead in a metal. That lies 26 meV per atom above the lowest state that a search of the orbitals finds, with both on a starting guess that a learned potential had relaxed and DFT hadn't."]}}